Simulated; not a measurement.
{"formula": "MnPaTiO6", "space_group": "C2/c", "property": "magnetic ground state among collinear orders", "method": {"name": "r²SCAN+U (U = 1.7 eV on Mn and 1.4 eV on Ti)", "program": "dft", "known_error": "On oxides and halides with a U in our tests, it told rightly whether a magnet has a net moment or is an antiferromagnet in 158 of 184, missed measured ordered moments by 0.3 μB on average, and gave an order to 10 of 11 that really have none."}, "notes": ["The moments are spins alone, and a site's is that within a sphere whose radius is about 0.4 of its atom's shortest bond.", "The values with spin–orbit coupling rest on a further run, with no atom moved and the spins started along c. All the others leave it out.", "Few compounds of Pa have been made, so a missing competing phase is likelier than usual.", "In our tests on oxides, the gap in r²SCAN with a U missed measured ones by 0.5 eV on average, and was about as often too wide as too narrow.", "With a U, an order of the d orbitals can distort a crystal far more than it really does."], "caution": "Some of these results are doubtful; see the notes after them.", "structure": {"cell": {"a": 5.649, "b": 8.977, "c": 8.683, "beta": 95.99}, "sites": [["Mn", "4a", 0, 0, 0], ["Pa", "4e", 0, 0.3309, 0.25], ["Ti", "4e", 0, 0.6682, 0.25], ["O", "8f", 0.1269, 0.4806, 0.6339], ["O", "8f", 0.136, 0.1622, 0.6284], ["O", "8f", 0.1734, 0.1582, 0.1252]], "relaxed_in": "r²SCAN+U (U = 1.7 eV on Mn and 1.4 eV on Ti)", "starting_structure": "a calculated one from the Alexandria database"}, "values": {"magnetic_order": "ferromagnetic", "kind_of_order_is_decided_in_this_method": true, "net_moment_μB_per_formula_unit": 4.0, "magnetisation_T": 0.43, "site_moments_μB": {"Mn": 3.41}, "with_spin_orbit": {"sizes_of_spin_moments_μB": {"Mn": 3.41}, "net_spin_moment_μB_per_formula_unit": 4.0}, "without_it_on_the_same_k_points": {"sizes_of_spin_moments_μB": {"Mn": 3.41}, "net_spin_moment_μB_per_formula_unit": 4.0}, "list_of_orders_from_another_structure_or_filling": [{"order": "parallel spins", "energy_meV_per_magnetic_atom": 0}, {"order": "spins opposed in none of the Mn–Mn pairs at 4.27 Å and 1/3 at 5.38 Å", "energy_meV_per_magnetic_atom": 21}, {"order": "spins opposed in half of the Mn–Mn pairs at 4.27 Å and none at 5.38 Å", "energy_meV_per_magnetic_atom": 22}, {"order": "spins opposed in none of the Mn–Mn pairs at 4.27 Å and 2/3 at 5.38 Å", "energy_meV_per_magnetic_atom": 30}, {"order": "spins opposed in all of the Mn–Mn pairs at 4.27 Å and 2/3 at 5.38 Å", "energy_meV_per_magnetic_atom": 38}]}, "ground_state": {"method": "r²SCAN+U", "program": "dft", "energy_above_hull_meV_per_atom": 195}, "notes_on_the_results": {"notes": ["By their coarse meshes of k-points, the list's energies can be several meV off.", "The runs in the list of orders had another structure, spin state or filling of the orbitals than the ground state, so their energies don't measure the coupling of its spins.", "The crystal's relaxation began in space group P-31c with 18 atoms in the primitive cell, and didn't keep that symmetry.", "This is the lowest state found from 12 collinear starts. The list's distances and energies, per Mn, are from rougher runs with fewer k-points, on the structure to which parallel spins first relaxed. With the two compared states relaxed and with the full k-points, the best other state (spins opposed in half of the pairs at 4.27 Å and 2/3 at 5.38 Å) lies 0.5 meV per Mn higher. The list leaves out further states, from +35 up. In the list, the states at 0, +21, +22 and +38 are metals.", "Parallel spins gain 395 meV per Mn on leaving the crystal's symmetry, under which the electrons share a degenerate level's orbitals equally. That comes from filling some of those orbitals rather than others, together with the distortion, and mostly from the filling if the atoms hardly move.", "The electrons with a U may settle in several states, and this is the lowest that a search found in this cell. The orbitals with a U have less symmetry than the starting structure, and the atoms were free to follow."]}}